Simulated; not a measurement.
{"material": "amorphous SiO₂/largely crystalline HfO₂ with an oxide layer of 50% Li and 50% Sc", "family": "dipole layers between amorphous silica and largely crystalline hafnia", "design": {"dopant": "Sc", "codopant": "Li", "share": 50}, "added_cations_1e14_per_cm2": {"Li": 3.63, "Sc": 3.63}, "method": "Learned potentials made this structure. NEP89 quenched the two films, and PET-MAD relaxed them, and then, with every mass set to 25 u, melted the middle of the stack at 5000 K, held it at 3200 K for 4.5 ps, cooled it to 1400 K in 9 ps and then to 100 K, and relaxed it. r²SCAN at 500 eV (PAW, Γ point, dipole correction) then relaxed it for up to 12 steps, towards 0.12 eV/Å. Atoms tagged 0 stayed where the potentials put them, and those tagged 2 moved as one body. The undoped stacks' and crystalline oxides' values were calculated beforehand in the DFT code, with the same PAW files. A threshold shift is the vacuum step of a blank, which is the same stack with a layer of HfO₂, less this stack's.", "check_against_measurements": "This method missed its check: for six elements, differences between mean shifts were 0.32 V off, where 0.25 was allowed and predicting no change gives 0.44. That supports a large change's direction, and not its size. The other quantities are unchecked. No measured shift was compared for Li. Measured with Sc alone, in other stacks: −0.05 V for a whole film of its oxide, with fixed charge taken out (Adachi et al., ECS Transactions 11(4), 157, 2007).", "limits": "There is no silicon channel, gate metal or fixed charge, and the layer was put at the interface by hand. The potentials have no explicit long-range electrostatics. PET-MAD's energies favour large dipoles more than r²SCAN's do, so it probably exaggerates differences between layers. The slab's free faces can set its gap. The melt's height is fixed by an assumed volume for each oxide, which the added thickness mostly repeats.", "note": "This is one small glass. Its step scatters from glass to glass by 0.6 to 1.2 V, depending on the layer, so only the mean of many is a prediction. A state's shares are as the DFT code divides it among the atoms, and another division would give other shares.", "zero_of_the_shifts": "The blank only adds HfO₂ to HfO₂, which should shift nothing, yet its vacuum step lies 0.26 ± 0.05 V from that of the stack with no layer, for an unknown cause. So the zero of these shifts is unsure by about that much, and those from the blank were mostly more negative than the measured ones.", "threshold_shift_of_all_cells_V": {"mean": -0.654, "standard_error": 0.082, "cells": 128, "mean_from_the_stack_with_no_layer": -0.389}, "r2SCAN": {"vacuum_step_hafnia_less_silica_eV": 0.11, "slab_gap_eV": 3.847, "highest_filled_state_shares": {"O": 0.96, "Si": 0.0, "Hf": 0.04, "Li": 0.0, "Sc": 0.0}, "lowest_empty_state_shares": {"O": 0.54, "Si": 0.07, "Hf": 0.35, "Li": 0.02, "Sc": 0.02}, "threshold_shift_V": -1.728, "largest_force_left_eV_per_angstrom": 1.056, "dopants": {"Li": {"effective_coordination_number": 2.92, "oxygen_bond_angstrom": 1.985, "share_of_its_oxygens_on_Si": 0.67, "share_of_its_oxygens_on_Hf": 0.5}, "Sc": {"effective_coordination_number": 4.38, "oxygen_bond_angstrom": 2.047, "share_of_its_oxygens_on_Si": 0.56, "share_of_its_oxygens_on_Hf": 0.56}}, "Si_O_Si_bridges": 39, "oxygens_on_one_Si": 18, "O_O_bonds": 0}, "structure_from_the_learned_potentials": {"cell_angstrom": [10.5, 10.5, 28.0], "elements": "O O O O Si O Si O O O O O Si O O Si Si Si O Si Si O O O Si O Si O O Si O O O Si O O O O O Si Si O O Si O O O O O Si Si O O O O O O Si Si O Si O O O Si Si O O Si O O Si O O Hf Hf O O O O O O O O O Hf Hf O Hf O Hf Hf Hf Hf O O Hf O Hf O O O O O O O O Hf Hf O Hf Hf Hf O O O Hf O O O O O O Hf O Hf O O O O O O Hf Hf O O O Hf O O O O Hf Hf O Li Li Sc O O O Sc Li O Sc O O O Sc Li", "tags": "1011000011011110101110010000111011011111000100010111010000001110010100101121121211222112121112222122121112122222112222212112111112122121111222121111111111111111", "positions_angstrom": [[4.993, 7.656, 10.339], [8.443, 6.073, 7.855], [8.619, 2.121, 12.392], [7.167, 8.259, 12.519], [9.724, 2.888, 8.336], [2.887, 0.908, 8.041], [4.263, 3.494, 7.008], [10.034, 6.24, 5.845], [0.945, 9.087, 10.103], [3.537, 3.759, 15.323], [4.219, 4.968, 6.342], [0.699, 5.917, 11.98], [3.502, 1.756, 9.306], [5.043, 5.055, 9.989], [9.627, 8.61, 11.937], [7.697, 0.242, 5.866], [1.914, 2.828, 11.866], [8.454, 5.959, 6.222], [10.099, 0.437, 11.412], [2.282, 5.775, 12.059], [3.608, 7.178, 14.608], [3.634, 6.554, 8.203], [2.22, 6.694, 6.039], [0.367, 3.078, 11.414], [1.938, 1.7, 6.954], [7.77, 4.581, 5.631], [6.352, 8.117, 6.125], [4.83, 7.526, 5.981], [7.481, 4.422, 9.608], [6.03, 0.884, 10.488], [6.129, 2.405, 9.937], [3.028, 2.708, 6.252], [8.913, 8.82, 9.052], [8.72, 5.375, 9.296], [8.655, 2.882, 7.149], [9.225, 2.023, 9.635], [3.001, 8.689, 14.937], [5.219, 7.178, 14.244], [2.544, 2.104, 10.552], [9.687, 2.015, 11.202], [7.491, 9.409, 8.509], [9.236, 10.458, 5.422], [0.541, 7.594, 7.94], [6.428, 2.255, 16.105], [6.641, 9.567, 5.393], [3.904, 3.24, 8.601], [10.012, 4.357, 8.971], [6.856, 10.104, 9.848], [6.643, 8.289, 7.708], [4.177, 6.426, 9.756], [6.171, 3.977, 10.426], [4.782, 9.43, 13.062], [7.672, 0.173, 7.5], [8.99, 6.335, 10.527], [0.144, 10.117, 7.707], [0.609, 8.67, 5.538], [5.844, 3.1, 6.837], [0.024, 8.908, 8.788], [0.727, 7.261, 6.339], [7.322, 1.73, 5.314], [0.407, 9.522, 11.586], [2.694, 4.214, 12.145], [2.737, 6.274, 10.561], [1.306, 0.767, 5.782], [0.179, 10.134, 6.077], [5.982, 8.438, 13.573], [0.671, 2.4, 7.755], [6.259, 3.951, 12.027], [3.73, 6.478, 6.606], [7.495, 7.1, 5.579], [4.477, 0.605, 10.021], [7.357, 3.101, 6.22], [6.022, 5.893, 16.666], [8.632, 7.491, 16.227], [7.41, 7.099, 22.258], [0.426, 3.732, 17.838], [0.32, 7.43, 14.388], [8.557, 1.85, 22.686], [6.477, 0.822, 12.041], [8.884, 3.601, 20.873], [7.231, 1.024, 16.896], [9.917, 8.849, 19.031], [3.307, 5.346, 22.684], [0.91, 3.597, 20.68], [0.87, 8.849, 22.639], [0.339, 0.043, 18.448], [2.023, 2.658, 15.163], [8.559, 8.848, 22.686], [0.859, 9.169, 14.716], [6.158, 3.602, 20.674], [4.229, 4.776, 16.949], [4.488, 10.378, 14.876], [9.564, 6.966, 18.073], [7.41, 3.6, 22.26], [3.313, 8.853, 22.683], [6.117, 8.851, 22.627], [4.749, 8.852, 21.153], [5.359, 3.022, 17.025], [10.001, 8.85, 21.164], [3.312, 1.85, 22.682], [8.36, 5.709, 13.929], [3.629, 3.6, 20.865], [10.279, 9.959, 16.537], [2.311, 4.635, 17.923], [1.024, 7.161, 17.455], [3.633, 7.1, 20.873], [2.213, 10.044, 18.298], [4.749, 1.852, 21.153], [7.412, 0.098, 22.259], [0.868, 1.851, 22.641], [10.0, 1.851, 21.165], [2.162, 3.598, 22.263], [6.103, 10.459, 18.53], [0.613, 3.833, 15.797], [8.882, 7.103, 20.868], [6.112, 5.35, 22.63], [2.162, 7.1, 22.264], [6.159, 7.098, 20.672], [0.911, 7.102, 20.679], [5.716, 1.557, 14.739], [3.632, 0.102, 20.866], [1.736, 2.121, 17.302], [9.232, 9.923, 14.252], [2.167, 0.099, 22.265], [2.939, 6.611, 13.247], [6.092, 7.073, 18.484], [7.346, 3.374, 15.297], [10.154, 1.92, 18.85], [4.708, 1.431, 18.994], [0.865, 5.354, 22.631], [6.557, 9.341, 14.846], [8.555, 5.352, 22.683], [4.746, 5.349, 21.155], [3.311, 0.958, 17.651], [6.116, 1.852, 22.627], [5.028, 8.823, 19.054], [0.053, 5.414, 19.093], [7.873, 5.443, 15.779], [9.353, 5.022, 16.989], [8.885, 0.1, 20.874], [0.911, 0.099, 20.684], [6.16, 0.099, 20.673], [8.267, 9.468, 16.082], [9.996, 5.353, 21.159], [7.274, 8.966, 17.822], [4.205, 9.118, 11.21], [0.691, 5.909, 10.03], [8.288, 10.068, 12.542], [3.32, 6.311, 15.911], [2.838, 0.763, 15.497], [4.517, 5.775, 18.842], [6.917, 2.642, 13.249], [6.781, 7.412, 10.863], [7.801, 6.293, 18.703], [2.02, 6.385, 18.889], [1.91, 2.022, 13.239], [1.437, 9.598, 12.791], [4.839, 10.323, 16.85], [9.525, 6.681, 12.689], [1.167, 6.065, 15.831]]}, "structure_after_r2SCAN": {"cell_angstrom": [10.5, 10.5, 28.0], "elements": "O O O O Si O Si O O O O O Si O O Si Si Si O Si Si O O O Si O Si O O Si O O O Si O O O O O Si Si O O Si O O O O O Si Si O O O O O O Si Si O Si O O O Si Si O O Si O O Si O O Hf Hf O O O O O O O O O Hf Hf O Hf O Hf Hf Hf Hf O O Hf O Hf O O O O O O O O Hf Hf O Hf Hf Hf O O O Hf O O O O O O Hf O Hf O O O O O O Hf Hf O O O Hf O O O O Hf Hf O Li Li Sc O O O Sc Li O Sc O O O Sc Li", "tags": "1011000011011110101110010000111011011111000100010111010000001110010100101121121211222112121112222122121112122222112222212112111112122121111222121111111111111111", "positions_angstrom": [[4.751, 7.59, 10.402], [8.443, 6.073, 7.855], [8.556, 2.474, 12.095], [6.758, 8.206, 12.328], [9.724, 2.888, 8.336], [2.887, 0.908, 8.041], [4.263, 3.494, 7.008], [10.034, 6.24, 5.845], [0.808, 9.064, 10.21], [3.133, 2.615, 16.148], [4.219, 4.968, 6.342], [0.522, 5.591, 11.798], [3.6, 1.717, 9.251], [5.132, 5.091, 9.817], [9.424, 8.424, 11.947], [7.697, 0.242, 5.866], [2.121, 2.613, 11.936], [8.454, 5.959, 6.222], [9.836, 0.306, 11.475], [2.1, 5.569, 11.92], [3.435, 6.787, 14.337], [3.634, 6.554, 8.203], [2.22, 6.694, 6.039], [0.575, 2.68, 11.48], [1.938, 1.7, 6.954], [7.77, 4.581, 5.631], [6.352, 8.117, 6.125], [4.83, 7.526, 5.981], [7.495, 4.253, 9.518], [5.985, 0.849, 10.395], [6.025, 2.348, 9.793], [3.028, 2.708, 6.252], [8.909, 8.8, 9.001], [8.656, 5.324, 9.277], [8.655, 2.882, 7.149], [9.331, 1.928, 9.574], [2.952, 8.202, 15.009], [4.989, 6.885, 13.828], [2.846, 2.049, 10.618], [9.697, 1.913, 11.164], [7.491, 9.409, 8.509], [9.236, 10.458, 5.422], [0.541, 7.594, 7.94], [6.328, 2.247, 15.847], [6.641, 9.567, 5.393], [3.904, 3.24, 8.601], [10.012, 4.357, 8.971], [6.923, 10.088, 9.877], [6.643, 8.289, 7.708], [4.067, 6.333, 9.742], [6.134, 3.921, 10.318], [4.363, 9.351, 12.843], [7.672, 0.173, 7.5], [8.805, 6.283, 10.509], [0.144, 10.117, 7.707], [0.609, 8.67, 5.538], [5.844, 3.1, 6.837], [0.024, 8.908, 8.788], [0.727, 7.261, 6.339], [7.322, 1.73, 5.314], [0.172, 9.398, 11.735], [2.667, 4.091, 12.308], [2.607, 5.908, 10.392], [1.306, 0.767, 5.782], [0.179, 10.134, 6.077], [5.551, 8.33, 13.365], [0.671, 2.4, 7.755], [6.016, 3.871, 11.909], [3.73, 6.478, 6.606], [7.495, 7.1, 5.579], [4.526, 0.434, 9.809], [7.357, 3.101, 6.22], [5.542, 5.943, 16.343], [8.219, 7.467, 15.837], [6.904, 7.138, 21.823], [-0.049, 3.677, 17.602], [0.148, 7.158, 14.244], [8.052, 1.888, 22.251], [6.355, 0.834, 11.951], [8.378, 3.639, 20.438], [6.992, 0.932, 16.614], [9.43, 8.852, 18.592], [2.802, 5.384, 22.248], [0.404, 3.635, 20.245], [0.365, 8.887, 22.203], [-0.096, 0.086, 18.063], [1.533, 2.175, 15.1], [8.054, 8.886, 22.251], [0.925, 8.748, 15.007], [5.653, 3.64, 20.238], [3.956, 4.538, 16.84], [4.136, 10.468, 14.538], [9.2, 7.028, 17.626], [6.905, 3.638, 21.824], [2.808, 8.891, 22.247], [5.612, 8.889, 22.192], [4.244, 8.89, 20.718], [5.649, 3.343, 16.804], [9.496, 8.888, 20.729], [2.807, 1.888, 22.247], [8.011, 5.617, 13.714], [3.124, 3.638, 20.43], [9.916, 9.805, 16.146], [1.839, 4.548, 17.667], [0.737, 7.204, 16.933], [3.128, 7.138, 20.438], [1.718, 9.833, 18.009], [4.244, 1.89, 20.717], [6.907, 0.137, 21.824], [0.363, 1.889, 22.206], [9.495, 1.889, 20.73], [1.657, 3.636, 21.828], [5.703, 10.475, 18.157], [0.327, 3.598, 15.536], [8.377, 7.141, 20.433], [5.607, 5.389, 22.195], [1.657, 7.138, 21.828], [5.654, 7.136, 20.236], [0.406, 7.141, 20.244], [5.475, 1.584, 14.55], [3.127, 0.141, 20.431], [1.011, 1.685, 17.107], [8.341, 10.159, 13.974], [1.662, 0.138, 21.829], [2.659, 6.655, 12.933], [5.702, 7.132, 18.06], [7.363, 3.215, 14.986], [9.569, 1.95, 18.539], [4.269, 1.521, 18.554], [0.36, 5.392, 22.196], [5.938, 9.174, 14.708], [8.05, 5.391, 22.247], [4.241, 5.388, 20.72], [2.834, 0.784, 17.389], [5.611, 1.891, 22.191], [4.539, 8.886, 18.632], [-0.361, 5.489, 18.67], [7.476, 5.391, 15.545], [9.078, 4.984, 16.576], [8.38, 0.138, 20.438], [0.406, 0.137, 20.248], [5.655, 0.137, 20.238], [7.849, 9.474, 15.723], [9.491, 5.391, 20.723], [6.772, 8.915, 17.476], [3.933, 9.119, 10.993], [0.588, 5.793, 9.912], [7.902, 9.819, 12.177], [3.081, 5.514, 15.262], [2.185, 0.185, 15.309], [4.032, 5.781, 18.474], [6.899, 2.601, 13.077], [6.508, 7.002, 10.92], [7.424, 6.302, 18.189], [1.609, 6.362, 18.498], [2.295, 1.736, 13.249], [1.102, 9.464, 13.016], [4.465, 10.452, 16.5], [9.446, 6.494, 12.685], [0.74, 5.666, 15.472]]}, "run_times": ["melt and quench of 2 cells with the learned potential PET-MAD, 64 runs (160 atoms): 2,253 to 5,041 s each on 4 vCPUs (AMD EPYC, Intel Xeon).", "r²SCAN relaxation, 128 runs (160 atoms): 98 to 742 s each on 16 vCPUs (AMD EPYC, Intel Xeon).", "HSE06 single point, 4 runs (160 atoms): 437 to 565 s each on 16 vCPUs (AMD EPYC)."]}